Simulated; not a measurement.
{"material": "amorphous SiO₂/largely crystalline HfO₂ with an oxide layer of 75% P and 25% Pa", "family": "dipole layers between amorphous silica and largely crystalline hafnia", "design": {"dopant": "P", "codopant": "Pa", "share": 25}, "added_cations_1e14_per_cm2": {"P": 5.44, "Pa": 1.81}, "method": "Learned potentials made this structure. NEP89 quenched the two films, and PET-MAD relaxed them, and then, with every mass set to 25 u, melted the middle of the stack at 5000 K, held it at 3200 K for 4.5 ps, cooled it to 1400 K in 9 ps and then to 100 K, and relaxed it. r²SCAN at 500 eV (PAW, Γ point, dipole correction) then relaxed it for up to 12 steps, towards 0.12 eV/Å. Atoms tagged 0 stayed where the potentials put them, and those tagged 2 moved as one body. The undoped stacks' and crystalline oxides' values were calculated beforehand in the DFT code, with the same PAW files. A threshold shift is the vacuum step of a blank, which is the same stack with a layer of HfO₂, less this stack's. In trials with P alone, no chain of bonds joined the silica to the hafnia in 3 of 16 cells. The shift of such a cell is that of two separate faces with the oxide between them, and not of a bonded gate stack.", "check_against_measurements": "This method missed its check: for six elements, differences between mean shifts were 0.32 V off, where 0.25 was allowed and predicting no change gives 0.44. That supports a large change's direction, and not its size. The other quantities are unchecked. No measured shift was compared for P. No measured shift was compared for Pa.", "limits": "There is no silicon channel, gate metal or fixed charge, and the layer was put at the interface by hand. The potentials have no explicit long-range electrostatics. PET-MAD's energies favour large dipoles more than r²SCAN's do, so it probably exaggerates differences between layers. The slab's free faces can set its gap. The melt's height is fixed by an assumed volume for each oxide, which the added thickness mostly repeats.", "note": "This is one small glass. Its step scatters from glass to glass by 0.6 to 1.2 V, depending on the layer, so only the mean of many is a prediction. A state's shares are as the DFT code divides it among the atoms, and another division would give other shares.", "zero_of_the_shifts": "The blank only adds HfO₂ to HfO₂, which should shift nothing, yet its vacuum step lies 0.26 ± 0.05 V from that of the stack with no layer, for an unknown cause. So the zero of these shifts is unsure by about that much, and those from the blank were mostly more negative than the measured ones.", "threshold_shift_of_all_cells_V": {"mean": -0.594, "standard_error": 0.094, "cells": 126, "mean_from_the_stack_with_no_layer": -0.326}, "r2SCAN": {"vacuum_step_hafnia_less_silica_eV": -0.037, "slab_gap_eV": 2.275, "highest_filled_state_shares": {"O": 0.95, "Si": 0.0, "Hf": 0.05, "Pa": 0.0, "P": 0.0}, "lowest_empty_state_shares": {"O": 0.08, "Si": 0.0, "Hf": 0.0, "Pa": 0.91, "P": 0.0}, "threshold_shift_V": -1.556, "largest_force_left_eV_per_angstrom": 0.099, "dopants": {"P": {"effective_coordination_number": 3.87, "oxygen_bond_angstrom": 1.535, "share_of_its_oxygens_on_Si": 0.23, "share_of_its_oxygens_on_Hf": 0.41}, "Pa": {"effective_coordination_number": 5.34, "oxygen_bond_angstrom": 2.21, "share_of_its_oxygens_on_Si": 0.08, "share_of_its_oxygens_on_Hf": 0.54}}, "Si_O_Si_bridges": 45, "oxygens_on_one_Si": 6, "O_O_bonds": 0}, "structure_from_the_learned_potentials": {"cell_angstrom": [10.5, 10.5, 30.0], "elements": "O O O Si O O Si O O Si Si Si O O Si Si O Si O Si O Si Si Si O O Si O Si O O O Si Si O O Si O O Si O O Si O O O O O O O O O O Si O Si Si O O Si O O O O O O O O Si O O O O O O O Hf Hf Hf Hf Hf Hf O Hf O Hf O O O O Hf O Hf O O O Hf O O Hf O O O O O O Hf Hf O O O O Hf Hf O O O O O O O O O O Hf O O O O O Hf Hf Hf Hf O Hf O Hf O O O O O Hf O O O Pa O O O O O O O Pa O P O P O O P O O P O P O O O P", "tags": "1001000010000011101111011111001000101000010000101111001100011000011101012112222121111112122211222211221111112121212121112122212122112222121212211111111111111111111111111111", "positions_angstrom": [[0.474, 0.961, 12.209], [1.394, 6.51, 7.33], [8.62, 4.161, 5.073], [0.856, 6.05, 10.75], [8.257, 10.079, 8.613], [5.277, 7.773, 5.545], [3.845, 8.242, 6.113], [9.301, 0.424, 6.511], [4.771, 8.47, 9.956], [4.896, 7.31, 8.823], [1.675, 0.043, 8.699], [8.517, 4.153, 8.201], [9.757, 8.275, 7.244], [2.667, 0.768, 7.662], [7.977, 9.878, 10.211], [6.935, 2.236, 10.982], [5.59, 2.201, 11.903], [6.628, 7.547, 6.399], [4.601, 5.85, 9.398], [2.052, 0.856, 11.741], [4.038, 2.239, 9.804], [5.588, 8.26, 11.351], [4.367, 3.67, 6.116], [3.699, 9.224, 13.367], [9.444, 9.703, 10.847], [10.425, 4.718, 10.913], [8.789, 4.652, 11.098], [0.833, 8.982, 12.179], [2.022, 5.938, 5.948], [6.277, 7.185, 7.966], [7.098, 8.639, 10.836], [3.202, 4.806, 5.981], [3.911, 0.792, 6.651], [8.727, 9.536, 7.162], [6.515, 2.642, 9.456], [3.847, 7.892, 7.717], [10.148, 10.082, 12.219], [3.892, 2.138, 5.693], [4.679, 3.568, 7.705], [0.535, 7.675, 8.051], [0.061, 2.708, 6.242], [8.113, 3.23, 11.53], [7.195, 4.681, 5.743], [7.486, 8.92, 6.331], [1.434, 8.998, 8.295], [0.747, 5.16, 5.231], [9.22, 9.91, 13.551], [3.81, 9.864, 5.87], [0.274, 7.013, 9.57], [4.673, 4.101, 19.352], [5.143, 9.161, 12.62], [9.361, 6.022, 14.498], [7.202, 4.192, 7.281], [10.064, 4.243, 5.893], [5.107, 6.739, 11.742], [4.075, 5.75, 10.926], [5.148, 2.332, 8.634], [7.341, 6.294, 5.682], [0.371, 0.977, 8.497], [4.159, 2.754, 11.341], [2.114, 0.204, 10.254], [2.702, 7.331, 5.358], [9.688, 4.899, 7.344], [8.979, 2.593, 8.318], [5.714, 4.137, 5.265], [2.462, 5.937, 10.7], [4.281, 4.328, 11.578], [8.248, 4.928, 9.596], [9.943, 1.676, 7.366], [2.878, 7.838, 12.826], [5.21, 1.019, 7.647], [2.729, 2.306, 11.93], [9.955, 0.793, 24.927], [9.922, 4.283, 21.235], [6.382, 9.601, 21.121], [1.205, 3.187, 22.911], [2.958, 4.604, 23.392], [1.205, 1.941, 24.499], [8.211, 7.186, 24.502], [6.276, 5.389, 19.482], [6.457, 4.605, 23.392], [8.249, 2.946, 20.776], [1.545, 5.431, 15.486], [8.193, 8.376, 20.843], [9.605, 9.781, 21.283], [0.113, 6.818, 15.989], [3.053, 6.968, 20.679], [8.217, 8.435, 22.919], [2.132, 2.225, 16.33], [1.207, 5.714, 23.112], [9.958, 9.85, 23.405], [1.209, 8.436, 22.919], [1.277, 3.06, 20.797], [4.76, 1.448, 19.098], [9.961, 8.482, 24.881], [2.957, 8.484, 24.875], [8.206, 1.939, 24.497], [2.955, 3.236, 24.867], [10.172, 1.867, 20.652], [6.575, 0.394, 19.456], [9.956, 3.235, 24.872], [4.706, 0.466, 23.108], [8.188, 1.569, 19.289], [1.176, 9.964, 19.525], [3.561, 9.212, 14.938], [8.106, 4.458, 19.28], [4.621, 8.151, 20.727], [9.873, 5.47, 19.398], [4.708, 5.718, 23.104], [4.736, 6.606, 18.736], [6.454, 3.235, 24.863], [1.69, 7.735, 17.126], [2.955, 9.852, 23.401], [9.867, 0.195, 19.479], [2.962, 6.041, 24.92], [2.92, 1.775, 21.077], [8.209, 0.462, 23.113], [9.535, 7.052, 20.356], [1.941, 2.038, 18.807], [1.212, 4.638, 19.403], [2.956, 0.796, 24.923], [3.02, 4.301, 21.235], [1.204, 0.464, 23.114], [4.704, 3.192, 22.908], [6.456, 9.853, 23.4], [6.476, 1.789, 21.028], [6.458, 6.042, 24.919], [6.904, 0.441, 17.334], [8.212, 3.186, 22.911], [8.209, 5.715, 23.108], [2.956, 0.203, 19.702], [4.704, 2.767, 20.882], [4.705, 1.942, 24.493], [4.71, 7.188, 24.498], [9.957, 6.04, 24.924], [9.958, 4.602, 23.396], [5.229, 0.868, 15.586], [1.208, 7.187, 24.503], [6.406, 4.323, 21.219], [6.459, 8.484, 24.872], [3.729, 4.081, 15.183], [4.708, 8.44, 22.916], [6.454, 0.795, 24.921], [3.101, 5.448, 19.486], [3.796, 6.535, 15.756], [3.045, 4.789, 17.401], [2.655, 0.138, 17.456], [4.362, 2.704, 16.873], [4.422, 9.298, 19.02], [7.826, 7.839, 13.654], [6.523, 7.022, 20.598], [5.961, 3.597, 17.127], [2.911, 10.473, 12.767], [9.763, 6.087, 17.54], [0.708, 6.6, 12.321], [3.584, 8.403, 16.948], [9.171, 8.503, 15.707], [3.005, 5.228, 15.905], [7.432, 0.716, 10.908], [6.22, 10.356, 16.137], [3.33, 9.639, 21.317], [5.668, 8.967, 16.473], [8.06, 6.14, 13.721], [0.138, 0.914, 17.46], [7.269, 10.016, 14.925], [8.402, 9.005, 14.537], [0.957, 7.982, 14.426], [1.349, 7.805, 13.013], [8.38, 5.832, 12.178], [6.838, 5.513, 14.192], [8.184, 9.483, 19.158], [1.591, 1.32, 17.437]]}, "structure_after_r2SCAN": {"cell_angstrom": [10.5, 10.5, 30.0], "elements": "O O O Si O O Si O O Si Si Si O O Si Si O Si O Si O Si Si Si O O Si O Si O O O Si Si O O Si O O Si O O Si O O O O O O O O O O Si O Si Si O O Si O O O O O O O O Si O O O O O O O Hf Hf Hf Hf Hf Hf O Hf O Hf O O O O Hf O Hf O O O Hf O O Hf O O O O O O Hf Hf O O O O Hf Hf O O O O O O O O O O Hf O O O O O Hf Hf Hf Hf O Hf O Hf O O O O O Hf O O O Pa O O O O O O O Pa O P O P O O P O O P O P O O O P", "tags": "1001000010000011101111011111001000101000010000101111001100011000011101012112222121111112122211222211221111112121212121112122212122112222121212211111111111111111111111111111", "positions_angstrom": [[0.632, 0.754, 12.325], [1.394, 6.51, 7.33], [8.62, 4.161, 5.073], [0.884, 5.938, 10.628], [8.257, 10.079, 8.613], [5.277, 7.773, 5.545], [3.845, 8.242, 6.113], [9.301, 0.424, 6.511], [4.815, 8.433, 9.986], [4.896, 7.31, 8.823], [1.675, 0.043, 8.699], [8.517, 4.153, 8.201], [9.757, 8.275, 7.244], [2.667, 0.768, 7.662], [8.0, 9.82, 10.216], [6.969, 2.164, 10.933], [5.671, 2.258, 11.898], [6.628, 7.547, 6.399], [4.628, 5.814, 9.32], [2.183, 0.664, 11.804], [4.061, 2.215, 9.82], [5.69, 8.116, 11.334], [4.367, 3.67, 6.116], [3.789, 8.916, 13.365], [9.457, 9.756, 10.893], [10.491, 4.573, 10.716], [8.874, 4.508, 11.022], [0.863, 8.726, 12.076], [2.022, 5.938, 5.948], [6.277, 7.185, 7.966], [7.187, 8.515, 10.796], [3.202, 4.806, 5.981], [3.911, 0.792, 6.651], [8.727, 9.536, 7.162], [6.535, 2.612, 9.424], [3.847, 7.892, 7.717], [10.266, 9.908, 12.252], [3.892, 2.138, 5.693], [4.679, 3.568, 7.705], [0.535, 7.675, 8.051], [0.061, 2.708, 6.242], [8.242, 3.06, 11.416], [7.195, 4.681, 5.743], [7.486, 8.92, 6.331], [1.434, 8.998, 8.295], [0.747, 5.16, 5.231], [9.453, 9.655, 13.631], [3.81, 9.864, 5.87], [0.247, 6.979, 9.539], [4.508, 3.515, 19.056], [5.259, 8.926, 12.661], [9.488, 5.664, 14.392], [7.202, 4.192, 7.281], [10.064, 4.243, 5.893], [5.202, 6.584, 11.639], [4.079, 5.677, 10.838], [5.148, 2.332, 8.634], [7.341, 6.294, 5.682], [0.371, 0.977, 8.497], [4.198, 2.694, 11.371], [2.15, 0.152, 10.252], [2.702, 7.331, 5.358], [9.688, 4.899, 7.344], [8.979, 2.593, 8.318], [5.714, 4.137, 5.265], [2.483, 5.904, 10.504], [4.148, 4.273, 11.548], [8.23, 4.902, 9.591], [9.943, 1.676, 7.366], [2.937, 7.599, 12.683], [5.21, 1.019, 7.647], [2.881, 2.088, 12.047], [9.898, 0.146, 24.669], [9.852, 3.656, 20.97], [6.36, 8.946, 20.932], [1.149, 2.539, 22.653], [2.901, 3.956, 23.134], [1.148, 1.293, 24.241], [8.154, 6.538, 24.244], [6.194, 4.689, 19.022], [6.401, 3.957, 23.133], [8.178, 2.336, 20.525], [1.595, 4.889, 15.133], [8.139, 7.714, 20.566], [9.532, 9.139, 21.007], [0.302, 6.336, 15.88], [3.14, 6.356, 20.32], [8.16, 7.787, 22.661], [2.302, 1.44, 16.037], [1.15, 5.066, 22.854], [9.901, 9.202, 23.147], [1.152, 7.788, 22.66], [1.235, 2.441, 20.554], [4.724, 0.909, 18.835], [9.904, 7.834, 24.623], [2.9, 7.836, 24.617], [8.15, 1.291, 24.239], [2.898, 2.589, 24.609], [10.15, 1.252, 20.375], [6.508, -0.235, 19.269], [9.899, 2.587, 24.614], [4.649, -0.182, 22.85], [8.14, 0.938, 19.097], [1.143, 9.396, 19.342], [3.635, 8.685, 14.91], [8.051, 3.819, 18.981], [4.646, 7.574, 20.555], [9.796, 4.828, 19.135], [4.652, 5.07, 22.846], [4.64, 5.99, 18.16], [6.398, 2.588, 24.605], [1.913, 6.896, 17.105], [2.898, 9.204, 23.143], [9.821, -0.428, 19.247], [2.905, 5.394, 24.662], [2.867, 1.161, 20.815], [8.152, -0.186, 22.854], [9.508, 6.416, 20.096], [2.009, 1.419, 18.471], [1.136, 4.002, 19.123], [2.9, 0.148, 24.665], [2.943, 3.714, 20.954], [1.148, -0.184, 22.856], [4.647, 2.544, 22.65], [6.399, 9.205, 23.142], [6.388, 1.156, 20.806], [6.402, 5.394, 24.661], [6.8, 0.054, 17.194], [8.156, 2.539, 22.652], [8.152, 5.067, 22.85], [2.937, -0.413, 19.457], [4.634, 2.192, 20.624], [4.648, 1.294, 24.235], [4.653, 6.54, 24.24], [9.9, 5.392, 24.666], [9.901, 3.954, 23.138], [5.267, 0.369, 15.34], [1.152, 6.539, 24.245], [6.32, 3.698, 20.859], [6.403, 7.836, 24.614], [3.775, 3.44, 14.925], [4.651, 7.792, 22.658], [6.397, 0.147, 24.663], [2.972, 4.865, 19.135], [3.85, 5.912, 15.435], [2.999, 4.124, 17.063], [2.666, -0.627, 17.278], [4.384, 2.181, 16.758], [4.558, 8.734, 18.821], [8.076, 7.595, 13.578], [6.456, 6.389, 20.09], [5.915, 3.272, 17.038], [3.015, 10.18, 12.762], [9.826, 5.526, 17.296], [0.768, 6.354, 12.233], [3.828, 7.652, 16.83], [9.342, 8.121, 15.709], [3.042, 4.617, 15.574], [7.306, 0.603, 10.869], [6.263, 9.905, 15.956], [3.298, 9.012, 21.057], [5.833, 8.466, 16.243], [8.19, 5.912, 13.663], [0.202, 0.252, 17.152], [7.466, 9.696, 14.885], [8.621, 8.7, 14.547], [1.045, 7.67, 14.346], [1.413, 7.56, 12.921], [8.478, 5.64, 12.114], [6.929, 5.364, 14.126], [8.103, 8.861, 18.902], [1.667, 0.6, 17.159]]}, "run_times": ["melt and quench of 2 cells with the learned potential PET-MAD, 64 runs (172 atoms): 2,131 to 17,304 s each on 4 vCPUs (AMD EPYC, Intel Xeon).", "r²SCAN relaxation, 128 runs (172 atoms): 285 to 2,963 s each on 16 vCPUs (AMD EPYC, Intel Xeon).", "HSE06 single point, 4 runs (172 atoms): 396 to 627 s each on 16 vCPUs (AMD EPYC)."]}